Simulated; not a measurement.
{"formula": "Sc2H2BrCl3", "space_group": "P3m1", "property": "effective masses", "method": {"name": "r²SCAN+rVV10 without spin–orbit coupling or phonons, as the bare bands' conductivity masses, averaged over each edge's carriers at 300 K", "program": "The DFT code and BoltzTraP2 26.3.1"}, "notes": ["A carrier's mass is the harmonic mean over directions.", "The distance to the next band is the least at one k-point, among the states within 0.1 eV of the edge.", "The remaining notes are on the crystal's structure and ground state.", "The gap of a halide in r²SCAN+rVV10 is typically 25 to 35% too narrow, by our tests."], "caution": "Some of these results are doubtful; see the notes after them.", "structure": {"cell": {"a": 3.497, "c": 13.119}, "sites": [["Sc", "1a", 0, 0, 0], ["Sc", "1a", 0, 0, 0.4879], ["H", "1b", "1/3", "2/3", 0.4881], ["H", "1c", "2/3", "1/3", 0.9976], ["Br", "1b", "1/3", "2/3", 0.8576], ["Cl", "1b", "1/3", "2/3", 0.1279], ["Cl", "1c", "2/3", "1/3", 0.3595], ["Cl", "1c", "2/3", "1/3", 0.6168]], "relaxed_in": "r²SCAN+rVV10", "starting_structure": "a calculated one from the Open Quantum Materials Database"}, "values": {"electron_mass_mₑ": 4.9, "electron_masses_by_direction_mₑ": {"in the ab plane": 4.0, "along c": 9.0}, "electron_density_of_states_mass_mₑ": 9.2, "effective_density_of_conduction_states_at_300_K_per_cm3": 7e+20, "conduction_bottom_at": "Γ", "distance_to_the_next_conduction_band_eV": 0.0, "hole_mass_mₑ": 1.7, "hole_masses_by_direction_mₑ": {"in the ab plane": 1.9, "along c": 1.5}, "hole_density_of_states_mass_mₑ": 2.9, "effective_density_of_valence_states_at_300_K_per_cm3": 1.2e+20, "valence_top_at": "Γ", "distance_to_the_next_valence_band_eV": 0.34}, "ground_state": {"method": "r²SCAN+rVV10", "program": "dft", "energy_above_hull_meV_per_atom": 3, "magnetic_order": "none"}, "notes_on_the_results": {"notes": ["Two bands meet at the conduction bottom, to within 5 meV."], "on_the_method": {"known_error": "We have no test on bands as narrow as its electrons', whose masses depend strongly on the functional, and whose real carriers often hop as small polarons, while in our tests the holes' masses of nine semiconductors were 13% off HSE06's."}}, "run_times": {"this_property": ["r²SCAN+rVV10 single point with band energies, 3 runs (8 atoms, 98 k-points): from 6 s (bands at 2 k-points) to 14 s (bands at 129 k-points) on 4 vCPUs (Intel Xeon), summing to 33 s.", "r²SCAN+rVV10 single point with band energies, 3 runs (8 atoms, 98 k-points): from 8 s (bands at 134 k-points) to 9 s (bands at 320 k-points) on 16 vCPUs (Intel Xeon), summing to 25 s.", "BoltzTraP2, band interpolation and Boltzmann transport (8 atoms, 7 bands, 293 irreducible k-points): 12 s on 4 vCPUs (Intel Xeon).", "Together these used 9.7 vCPU-minutes."]}}